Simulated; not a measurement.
{"formula": "Ba2YAlSe5", "space_group": "P-1", "property": "point defect", "of": {"defect": "Al on Y's site"}, "method": {"name": "DD-RSH-CAM supercell at one k-point, with the atoms held where r²SCAN+rVV10 left them after a search in PBEsol, and corrected for its size", "program": "VASP 6.6.1, with our DFT code for the band gap and the permittivities, and pydefect 0.10.1 for the correction"}, "notes": ["Charges from +4 to −2 were calculated, in a supercell of 54 atoms whose images lie 10.6 Å apart. There, at one mean-value k-point, away from Γ, VASP relaxed 25 defect structures with PBEsol, and then, with r²SCAN+rVV10, the best at each charge that the defect held. A relaxation stops, often at its first step in the second functional, once it is predicted to gain under 4 meV more in the first or 8 meV in the second, and that gain is counted. One that runs out of steps may have up to 50 meV left. The size correction (after Kumagai and Oba) uses a static permittivity of 11.5 to 12.5 by axis.", "An electron that might trap itself beside it wasn't sought. This Al has no valence electron left to give once the defect's charge is 0, so at +2 the further holes are on the host's atoms. Only the nearest neighbours are listed, so longer bonds may be left out.", "The remaining notes are on the crystal's structure and ground state.", "The gap in r²SCAN+rVV10 is typically 20 to 30% too narrow, by our tests."], "structure": {"cell": {"a": 7.293, "b": 8.683, "c": 9.424, "alpha": 103.57, "beta": 102.9, "gamma": 107.46}, "sites": [["Ba", "2i", 0.1308, 0.4759, 0.2893], ["Ba", "2i", 0.1627, 0.991, 0.2951], ["Y", "2i", 0.4977, 0.2295, 0.998], ["Al", "2i", 0.3044, 0.3717, 0.6899], ["Se", "2i", 0.008, 0.7582, 0.5057], ["Se", "2i", 0.2037, 0.9108, 0.9453], ["Se", "2i", 0.2117, 0.4076, 0.9252], ["Se", "2i", 0.4815, 0.6499, 0.6876], ["Se", "2i", 0.488, 0.1866, 0.6852]], "relaxed_in": "r²SCAN+rVV10", "starting_structure": "a guess, made by putting other elements into another crystal's structure, and relaxing or resizing it with learned potentials"}, "values": {"host_band_gap_eV": 3.03, "stable_charges": [2, 0], "further_charges_may_be_stable": true, "transition_levels": [{"charges": "+2/0", "above_valence_band_eV": 0.39, "below_conduction_band_eV": 2.64}]}, "ground_state": {"method": "r²SCAN+rVV10", "program": "our DFT code", "energy_above_hull_meV_per_atom": 0, "magnetic_order": "none"}, "notes_on_the_results": {"notes": ["VASP then ran DD-RSH-CAM on six of the defect's structures and on the perfect cell, with the atoms held. Those are the states that were stable in r²SCAN or might become so, and the hybrid hasn't tested any other charge. The valence-band top is the perfect cell's highest level, moved by r²SCAN's step from its k-point to the true top, and the gap of 3.0 eV is DD-RSH-CAM's by our DFT code. DD-RSH-CAM's share of exact exchange falls from 100% at short range to 18% at long range, which is the inverse of the crystal's electronic permittivity, and is half way between at 0.4 Å.", "As the Fermi level rises through the gap, the defect's charge goes from +2 to 0. (+2/0) lies 0.39 eV above the valence-band top and 2.64 eV below the conduction-band bottom. It takes more than one electron at once, but there the charge +1 lies 0.02 eV higher, so near that a negative U isn't shown. No negative state was found to be stable in the gap (though the crossing (0/−1) lies only 0.41 eV inside the conduction band).", "Counting from the valence-band top, the study from r²SCAN+rVV10's energies, in HSE06's gap of 2.5 eV, has (+1/0) at 0.31 eV. That puts (+1/0) 2.22 eV below HSE06's conduction-band bottom. That study's energy at a charge of +1 isn't plain r²SCAN's, whose self-interaction tends to spread a carrier. The trapped hole's energy is taken from its orbital, as calculated in the same structure without that carrier.", "At a charge of 0, it has 4 Se at 2.40 to 2.46 Å, where Y had 6 Se at 2.80 to 3.03 Å (of which 2 Se are now 3.81 to 3.88 Å away), and lies 0.6 Å off the site. At a charge of +2, it has 4 Se at 2.40 to 2.44 Å, where Y had 6 Se at 2.80 to 3.03 Å (of which 2 Se are now 3.46 to 3.94 Å away), and lies 0.8 Å off the site, and one Se atom has moved 2.9 Å off its site, and two Se have formed a bond of 2.48 Å.", "With self-interaction taken out, the study in r²SCAN traps a hole 0.31 eV from the valence-band top, at a charge of +1. Methods can differ by half an eV or more on such a carrier, even on one structure."], "on_the_method": {"known_error": "This sort of defect wasn't checked systematically, but donors' levels deeper than 0.1 eV were 0.4 eV from measured ones on average, and anion vacancies' 0.2 eV."}}, "run_times": {"this_property": ["Our DFT code, r²SCAN DFPT permittivity and Born charges with their ground state (18 atoms, 36 k-points, further k-points of its own for the field's response): 41 s on 16 vCPUs (AMD EPYC).", "Our DFT code, RPA@r²SCAN dielectric matrix at one q-point with its ground state (18 atoms, 2 k-points, 2,190 empty bands, 100 eV screening cutoff): 52 s on 16 vCPUs (AMD EPYC).", "Our DFT code, DD-RSH-CAM single point (18 atoms, 24 k-points): 6.2 min on 32 vCPUs (Intel Xeon).", "Our DFT code, DD-RSH-CAM's screened stand-in single point with band energies (18 atoms, 24 k-points, bands at 1 k-point): 4.8 min on 32 vCPUs (Intel Xeon).", "Our DFT code, r²SCAN single point (18 atoms, 24 k-points): 19 s on 4 vCPUs (AMD EPYC).", "Our DFT code, r²SCAN single point (18 atoms, 80 k-points): 17 s on 16 vCPUs (AMD EPYC).", "Our DFT code, r²SCAN single point with band energies, 3 runs (18 atoms, 24 k-points): from 10 s (bands at 14 k-points) to 22 s (bands at 93 k-points) on 16 vCPUs (AMD EPYC), summing to 44 s.", "Our DFT code, HSE06 single point with band energies (18 atoms, 24 k-points, bands at 1 k-point): 3.9 min on 32 vCPUs (Intel Xeon).", "Our DFT code, r²SCAN single point with band energies (18 atoms, 36 k-points, bands at 4 k-points): 8 s on 16 vCPUs (AMD EPYC).", "Our DFT code, r²SCAN DFPT Γ-point phonons, permittivity and Born charges with their ground state (18 atoms, 36 k-points, further k-points of its own for the field's response): 94 s on 16 vCPUs (AMD EPYC).", "pydefect, finite-size charge corrections, 36 runs: 2 to 4 s each on 4 vCPUs, summing to 97 s.", "Its runs, timed or not, include those on the perfect crystal, and the semilocal search for the defect's structures."]}}